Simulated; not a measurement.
{"fragment": "Pt(MeCp)(CH2)(CH3)2", "formula": "PtC9H15", "abbreviations": {"MeCp": "methylcyclopentadienyl, C6H7"}, "face": "PtSi(011)", "about": "Part of a network of reactions for the thermal atomic layer deposition of PtSi on itself. The slab was cut from the crystal at rev-vdW-DF2's lattice (a = 5.657, b = 3.626, c = 5.967 Å), and is 8.2 Å thick, with its lowest 50% of atoms held and Si outermost. In rev-vdW-DF2 it had the lowest surface energy of 37 endings of 9 low-index faces that aren't polar, each in its smallest cell, at chemical potentials midway between those of the film's equilibria with its two neighbouring solids. In rev-vdW-DF2's tests of this slab with Cl, CO and an adatom, a finer k-mesh than the energies' moved an energy of adsorption by up to 0.02 eV (1.4%), and more held layers by 0.11 eV (9.7%), where the percentages are of those energies' mean size.", "method": "Plane-wave PAW DFT. rev-vdW-DF2 made the structures and vibrations, from starts that learned potentials proposed, and r²SCAN+rVV10, optB88-vdW and RPBE are single points on those structures. optB88-vdW is close kin to rev-vdW-DF2, so their agreement shows little, and RPBE has no dispersion, so it binds large fragments too weakly. A star marks what is adsorbed. Each fragment is alone in its cell on a clean face, where a film that grows is crowded and rough. Energies are electronic, with no zero-point energy unless they say so. The slab is Pt48Si48, with its lowest 48 atoms held, in a cell of 1.58 nm² by 27.5 Å, with a dipole correction. Its k-mesh is 2×2 shifted for structures and 2×2 shifted for energies, which are extrapolated from a Gaussian smearing of 0.2 eV. Each energy had a search for lower electronic states. rev-vdW-DF2's also tested for a magnet, and the other methods have spin only where it found one. Free molecules and solids were relaxed in rev-vdW-DF2 too, in cells and meshes of their own, and each method has one cutoff for them and the slab. Atoms count as bonded within 1.22 times the sum of their covalent radii plus 0.1 Å, and hollows of different stacking aren't told apart. Wavenumbers are with the slab held still, so by the reduced mass the stretch of a bond to one of its atoms is too low, by up to about half where that atom is much the lighter.", "search": "The learned potential PET-MAD relaxed 112 starts, which were made by docking it at random sites. It then tried 96 changes to the lowest. Another learned potential relaxed 144 more starts. DFT relaxed 5 of the proposed structures. Its state came from none of those searches' starts, but from a second search or a saddle's descent.", "known_errors": ["Against 9 binding energies of H, O and small molecules on Ru, Rh and Ir, derived from measurements, the mean absolute error was 0.33 eV (29% of the mean size) in rev-vdW-DF2, 0.49 (43%) in r²SCAN+rVV10, 0.33 (29%) in optB88-vdW and 0.29 (25%) in RPBE. In rev-vdW-DF2, all of them were too strong. RPBE's error is mostly that of NH₃ and two alkanes, which it binds too weakly or not at all. In rev-vdW-DF2, 7 differences between them of over 0.2 eV (0.61 on average) were 25% off, and 100% had the right sign. So rev-vdW-DF2 missed our pass mark (0.2 eV and 25%, with differences under 50% off and 85% right in sign). Trends between faces are barely tested. No measured case had a halogen, a precursor or a large ligand, or was on Mo or a compound.", "In all 26 whole reactions that were checked against tabulated enthalpies (of metal halides, carbonyls and RuO₄), all four methods put the way from the gaseous precursor to the film too far uphill, by a mean 1.6 to 1.9 eV a molecule (47% to 57% of the mean size). Their spread doesn't show this error, and how it's shared among the steps is unknown.", "A random 75 early fragments were searched again, about three times as hard and from another seed. In rev-vdW-DF2 that found a state over 0.1 eV lower (3% of a mean formation energy) in 6 of them, by at most 0.8 eV. The larger ones among them had had about 50 to 65 starts on PET-MAD, where later ones have 112."], "first_starts_that_became_something_else_on_PET-MAD": {"Pt(C2H5)(MeCp)(CH3)*": 12, "Pt(MeCp)(CH2)(CH3)* + CH3*": 10, "Pt(CH2)(CH3)2* + (MeCp)*": 3, "Pt(cyclo[C(CH3)CH2CHCHCHCH])(CH3)2*": 1, "others": 3}, "formation_energy_eV": {"reaction": "Pt(solid) + 9 CH4(g) → Pt(MeCp)(CH2)(CH3)2* + 10.5 H2(g)", "rev-vdW-DF2": 7.57, "r²SCAN+rVV10": 8.07, "optB88-vdW": 7.46, "RPBE": 10.45, "range": "2.99 eV, 36% of their mean size (0.61 eV without RPBE)", "signs": "agree"}, "in_rev-vdW-DF2": {"bonded": "Pt to 1 Pt; C to 1 Si (×3)", "bonds_to_the_slab_Å": {"Pt1–Pt(s)": [2.94], "C2–Si(s)": [1.81], "C18–Si(s)": [1.95], "C22–Si(s)": [1.92]}, "own_bonds_Å": {"Pt1–C2": 2.22, "Pt1–C5": 2.06, "Pt1–C9": 2.06, "C13–C17": 1.49, "C17–C18": 1.51, "Pt1–C20": 2.14, "C18–C20": 1.55, "C20–C22": 1.55, "C17–C24": 1.36, "C22–C24": 1.5}, "bader_charge_e": -1.8, "bader_charges_e": {"Pt1": 0.36, "C2": -0.94, "C5": -0.05, "C9": -0.04, "C13": 0.02, "C17": -0.03, "C18": -0.59, "C20": -0.09, "C22": -0.61, "C24": -0.06}, "work_function_eV": {"clean": 5.07, "with_it": 4.43}, "d_band_centre_of_the_bonded_atoms_when_clean_eV": -3.27, "largest_move_of_a_slab_atom_Å": 0.12, "poses_and_their_eV_above_it_on_the_structures_mesh": [["Pt to 1 Pt; C to 1 Si (×3)", 0.0], ["Pt to 1 Si; C to 1 Si", 0.63], ["Pt to 1 Si; C to 1 Si (×2)", 0.7], ["Pt to 1 Si; C to 1 Si (×2)", 0.72]], "structure_Å": "Pt1 0.00 0.00 1.55; C2 -1.38 1.73 1.63; H3 -2.26 1.42 2.21; H4 -0.88 2.57 2.14; C5 0.89 1.05 3.09; H6 1.32 1.93 2.60; H7 1.67 0.44 3.56; H8 0.15 1.35 3.84; C9 -1.28 -0.80 2.95; H10 -2.11 -1.21 2.35; H11 -0.78 -1.59 3.52; H12 -1.66 -0.03 3.64; C13 2.41 -5.22 2.40; H14 3.46 -5.52 2.53; H15 1.85 -5.45 3.32; H16 1.97 -5.84 1.60; C17 2.29 -3.77 2.08; C18 0.96 -3.09 1.86; H19 0.15 -3.46 2.51; C20 1.31 -1.60 2.13; H21 1.28 -1.51 3.23; C22 2.82 -1.47 1.77; H23 3.34 -0.74 2.41; C24 3.30 -2.88 1.96; H25 4.36 -3.14 2.05; Pt(s) 0.67 -1.14 -1.08; Si(s) -1.82 2.12 -0.08; Si(s) 0.51 -3.39 -0.01; Si(s) 2.92 -0.88 -0.05"}, "run_times": ["a search for a fragment's poses with the learned potential PET-MAD (121 atoms): 1,607 s on 16 vCPUs (AMD EPYC).", "relaxations with a learned potential, and not DFT (121 atoms): 28 s on one shared H100.", "rev-vdW-DF2 relaxation of a slab, 6 runs (96 to 121 atoms): 43 to 1,789 s each on 16 vCPUs (AMD EPYC, Intel Xeon).", "rev-vdW-DF2 single point on a slab, with a search for lower electronic states, 3 runs (96 to 121 atoms): 36 to 480 s each on 16 vCPUs (AMD EPYC, Intel Xeon).", "r²SCAN+rVV10 single point on a slab, with a search for lower electronic states, 2 runs (96 to 121 atoms): 139 to 222 s each on 16 vCPUs (AMD EPYC).", "optB88-vdW single point on a slab, with a search for lower electronic states, 2 runs (96 to 121 atoms): 39 to 191 s each on 16 vCPUs (AMD EPYC, Intel Xeon).", "RPBE single point on a slab, with a search for lower electronic states, 2 runs (96 to 121 atoms): 25 to 35 s each on 16 vCPUs (AMD EPYC).", "rev-vdW-DF2 force constants of an adsorbate by finite differences in the DFT code, 5 runs (121 atoms): 810 to 2,629 s each on 16 vCPUs (AMD EPYC, Intel Xeon)."]}